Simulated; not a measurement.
{"formula": "Cu2MnSnTeSe3", "space_group": "Cm", "property": "band gap and magnetic moments under pressure", "method": {"name": "r²SCAN+rVV10, from cells of slightly less and more volume with the shape and atoms relaxed, at 0 K", "program": "dft", "known_error": "In our tests of r²SCAN on nine mostly stiff crystals without moments, the gap's dE/d ln V was on average 1.0 eV from the measured one and its dE/dP 7 meV per GPa, though a soft crystal's error per GPa can be many times that, and those tests say nothing of a magnet's slopes."}, "notes": ["The slopes leave out spin–orbit coupling, which can change them.", "The remaining notes are on the crystal's structure and ground state.", "r²SCAN+rVV10 can choose the wrong magnetic order, or give one to a crystal that really has none."], "caution": "The crystal's structure or ground state is in some doubt; see the notes after the results.", "values": {"gap_slope_with_pressure_meV_per_GPa": 30.4, "gap_slope_with_log_volume_eV": -1.82, "least_direct_gap_slope_with_log_volume_eV": -1.82, "log_moment_slope_with_log_volume": 0.12, "hydrostatic_bulk_modulus_GPa": 59.9}, "structure": {"cell": {"a": 8.263, "b": 8.247, "c": 7.08, "beta": 125.23}, "sites": [["Cu", "4b", 0, 0.2373, 0], ["Mn", "2a", 0.5012, 0, 0.5307], ["Sn", "2a", 0.0159, 0, 0.5142], ["Te", "2a", 0.6082, 0, 0.2331], ["Se", "2a", 0.1284, 0, 0.241], ["Se", "4b", 0.1432, 0.2508, 0.7851]], "relaxed_in": "r²SCAN+rVV10", "starting_structure": "a calculated one from the Open Quantum Materials Database"}, "ground_state": {"method": "r²SCAN+rVV10", "program": "dft", "energy_above_hull_meV_per_atom": 41, "band_gap_eV": 0.19, "band_gap_with_spin_orbit_eV": 0.15, "magnetic_order": "antiferromagnetic"}, "notes_on_the_results": {"notes": ["With 1% less and more volume (steps of 0.01 in ln V), and the shape and atoms relaxed, in the same magnetic order, the pressure changes by +0.61 and −0.59 GPa, which is a bulk modulus of 59.9 GPa. Each 1% of volume changes a by 0.34%, b by 0.33% and c by 0.35%, and the angles too.", "The r²SCAN+rVV10 gap changes by +18 meV when squeezed and by −18 meV when stretched, so dE/d ln V is −1.82 eV and dE/dP is 30.4 meV per GPa.", "The gap stays direct, so the least direct gap has nearly the same slope.", "The integral of the spin density's size, which is 0.61 μB per atom, changes by −0.12% when squeezed and by +0.12% when stretched, so d ln m/d ln V is 0.12.", "The remaining notes are on the crystal's structure and ground state.", "The ground state's band edges weren't searched for again with spin–orbit coupling, so its gap with that may be too wide.", "Calculated moments can open a gap as narrow as this crystal's in one that is really a metal, as r²SCAN's do in TaSe₂, though a real gap may also be wider."]}, "run_times": {"this_property": ["r²SCAN+rVV10 relaxation in a fixed cell, 9 runs (16 atoms, 120 k-points, spin-polarised): from 76 s (1 step) to 3.0 min (5 steps) on 16 vCPUs (AMD EPYC), summing to 20 min.", "r²SCAN+rVV10 single point with band energies, 3 runs (16 atoms, 120 k-points, spin-polarised): from 1.9 min to 2.1 min (both of those: bands at 192 k-points) on 16 vCPUs (AMD EPYC), summing to 5.9 min.", "Together these used 6.9 vCPU-hours."]}}